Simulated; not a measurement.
{"formula": "TaPtCu", "space_group": "Imm2", "property": "relaxed structure and formation energy", "method": {"name": "r²SCAN", "program": "dft", "known_error": "On alloys and other crystals with few anions or none in our tests, it missed measured formation enthalpies by 0.05 eV per atom and volumes by 1.5% on average. Its competing phases and elements may have used any of our builds. Put on one zero, their energies agreed within 0.13 meV per atom in nine of ten, but about one magnetic run in fifty ended in another state."}, "notes": ["A learned potential took the relaxation's first steps, and DFT finished it. No distortion of lower symmetry was looked for, except any that an order of spins or orbitals brings, so the crystal may be unstable against one.", "The values with spin–orbit coupling rest on a further run, with no atom moved. All the others leave it out.", "The hull is built from a list of measured and predicted phases of these elements, in the same method. Most of those were relaxed by a learned potential and then loosely by DFT, which in a few left the potential's cell as it was.", "In our tests the cohesive energies of 22 transition metals missed by 0.4 eV per atom on average, and a compound carries its elements' errors in proportion.", "The states at the Fermi level are averaged over about 0.1 eV.", "The formation energy is relative to bcc Ta, fcc Pt and fcc Cu.", "Our list of phases has no other structure of this formula, so none was compared."], "structure": {"cell": {"a": 2.797, "b": 3.888, "c": 8.156}, "sites": [["Ta", "2a", 0, 0, 0], ["Pt", "2a", 0, 0, 0.3295], ["Cu", "2a", 0, 0, 0.6664]], "relaxed_in": "r²SCAN", "before_relaxation": {"source": "a calculated one from the Alexandria database", "space_group": "Imm2", "cell": {"a": 2.817, "b": 3.933, "c": 8.21}, "sites": [["Ta", "2a", 0, 0, 0], ["Pt", "2a", 0, 0, 0.3303], ["Cu", "2a", 0, 0, 0.6664]]}}, "values": {"formation_energy_eV_per_atom": -0.437, "energy_above_hull_meV_per_atom": 29, "cohesive_energy_eV_per_atom": 6.28, "band_gap_eV": 0.0, "states_at_fermi_level_per_eV_per_atom": 0.41, "unenhanced_sommerfeld_coefficient_mJ_per_K2_per_mol_of_atoms": 0.96, "density_g_per_cm3": 16.46, "volume_Å3_per_atom": 14.79, "magnetic_order": "none", "formation_energy_with_spin_orbit_eV_per_atom": -0.433, "band_gap_with_spin_orbit_eV": 0.0, "states_at_fermi_level_with_spin_orbit_per_eV_per_atom": 0.41, "dimensions_of_bonding": 3, "is_polar": true, "nearest_neighbours_Å": {"Ta–Pt": 2.69, "Ta–Cu": 2.72}, "neighbours": {"Ta": "5 Pt (1 at 2.69 and 4 at 2.77 Å), 5 Cu (1 at 2.72 and 4 at 2.75 Å) and 2 Ta at 2.80 Å [cuboctahedron]", "Pt": "5 Ta (1 at 2.69 and 4 at 2.77 Å), 5 Cu (4 at 2.74 and 1 at 2.75 Å) and 2 Pt at 2.80 Å [cuboctahedron]", "Cu": "5 Ta (1 at 2.72 and 4 at 2.75 Å), 5 Pt (4 at 2.74 and 1 at 2.75 Å) and 2 Cu at 2.80 Å [cuboctahedron]"}, "lowest_mixture_of_other_formulas": [{"formula": "TaPt2Cu", "space_group": "Pmmn", "share_of_atoms": 0.533, "formation_energy_eV_per_atom": -0.642, "structure_is_from": "OQMD"}, {"formula": "Ta3Pt", "space_group": "Pm-3n", "share_of_atoms": 0.267, "formation_energy_eV_per_atom": -0.46, "structure_is_by_analogy": true}, {"formula": "Cu", "share_of_atoms": 0.2}], "energy_above_that_mixture_meV_per_atom": 29}, "notes_on_the_results": {"notes": ["No lower state came from starting with parallel or opposed spins."]}, "run_times": {"relaxation_and_ground_state": ["The learned potential PET-MAD, first guess at the structure, which DFT may not use (3 atoms): 15 s on 4 vCPUs (AMD EPYC).", "r²SCAN single point, 11 runs: from 7 s (3 atoms, 800 k-points, light settings) to 27 s (6 atoms, 480 k-points, spin-polarised, light settings) on 4 vCPUs (AMD EPYC), summing to 2.6 min.", "r²SCAN relaxation (3 atoms, 960 k-points, 5 steps): 13 s on 4 vCPUs (AMD EPYC).", "r²SCAN relaxation (3 atoms, 4,608 k-points, 5 steps): 18 s on 16 vCPUs (AMD EPYC).", "r²SCAN single point with band energies (3 atoms, 1,024 k-points, bands at 711 k-points): 22 s on 4 vCPUs (AMD EPYC).", "r²SCAN single point with density of states (3 atoms, 3,087 k-points): 19 s on 4 vCPUs (AMD EPYC).", "r²SCAN+SOC single point with density of states (3 atoms, 3,087 k-points): 28 s on 16 vCPUs (AMD EPYC).", "Together these used 27 vCPU-minutes."]}}